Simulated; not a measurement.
{"material": "amorphous Zr₀.₆Lu₀.₄O₁.₅₄N₀.₁₇ on 4H-SiC", "family": "amorphous insulators on GaN and silicon carbide", "design": {"channel": "4H-SiC", "host": "Zr", "guest": "Lu", "share": 0.4, "nitrogen": 0.1}, "what": "one cell of amorphous Zr₀.₆Lu₀.₄O₁.₅₄N₀.₁₇", "formula": "Lu14Zr21N6O54", "method": "Quenched from the melt with the learned potential PET-MAD, which also gave the vibrations, and relaxed with its cell in r²SCAN (our DFT code). The gap with vibrations is from one snapshot, so its difference from the gap at rest is noisy. A gap is at Γ. It passes over one filled level for every 20 anions, and up to as many empty ones that are spread over fewer than ten atoms. The optical permittivity is from r²SCAN in VASP.", "check_against_measurements": {"summary": "Barriers for holes were compared with 18 photoemission values from three groups, mostly of simple oxides on GaN. A change of insulator within one group's values was 0.63 eV off, against 1.03 eV for predicting no change, but among the metal oxides alone it was hardly better than predicting no change. Barriers for electrons failed the same check (1.6 eV off, no better than no change), and oxynitrides, the interface's own dipole and the other properties are unchecked.", "properties": {"barrier for holes": {"bar": "missed, with an error in a change of 0.63 eV, where 0.5 was allowed and predicting no change gives 1.03", "least_change_taken_as_resolved": "0.65 eV"}}, "failed": {"barrier for electrons": "an error in a change of 1.63 eV, against a bar of 0.50 and 1.60 for predicting no change"}}, "known_limit": "Against 12 measured cases on GaN and SiC, ten of this method's conduction edges were within about 0.8 eV, as often high as low. MgO's was about 3 eV too low, and that of an oxide of Al and Ti 1.5 eV too high. So a change in the barrier for electrons between insulators was no better than predicting none.", "caveats": ["By our own rule, a cell is partly crystallised if its cations' strongest Bragg peak is over half a perfect crystal's. Glassy ones have 0.15 to 0.4 of it, and some lie between.", "The hybrid's gaps of these glasses can miss those of real films by about 2 eV either way. Silica's is 9.9 eV against a measured 8.9 (Afanas'ev and Stesmans, 2000), and MgO's barriers on GaN are 2.3 eV for holes and 0.1 for electrons, against a measured 1.2 and 2.8 (Supardan and colleagues, 2019)."], "quench_ps": 14.7, "partly_crystallised": false, "density_g_cm3": 6.54, "optical_permittivity_zz": 4.319, "gap_ev": {"r2scan": 3.395, "hse06": 4.309, "dielectric_dependent_pbe0": 4.907, "dielectric_dependent_pbe0_with_vibrations": 4.686}, "cations": {"Lu": {"anions_around": 6.143, "median_bond_angstrom": 2.252}, "Zr": {"anions_around": 6.048, "median_bond_angstrom": 2.121}}, "largest_force_left_ev_angstrom": 0.063, "structure_from_learned_potential": {"lattice_angstrom": [[11.088, 0.0, 0.0], [0.0, 11.088, 0.0], [0.0, 0.0, 11.088]], "sites_fractional": [["O", 0.4327, 0.6418, 0.7922], ["Lu", 0.6242, 0.1374, 0.1542], ["Zr", 0.5751, 0.785, 0.1183], ["O", 0.5361, 0.9348, 0.7231], ["Zr", 0.2355, 0.2603, 0.6427], ["O", 0.545, 0.6219, 0.0248], ["O", 0.1834, 0.5567, 0.3094], ["O", 0.5764, 0.7856, 0.4967], ["Lu", 0.4924, 0.4141, 0.5974], ["O", 0.1981, 0.6419, 0.8567], ["Zr", 0.3638, 0.6415, 0.9514], ["Zr", 0.5284, 0.9425, 0.3733], ["Zr", 0.1992, 0.0855, 0.8589], ["O", 0.7945, 0.1014, 0.7182], ["O", 0.6488, 0.0206, 0.4989], ["Zr", 0.5533, 0.4682, 0.1272], ["O", 0.1234, 0.3719, 0.5339], ["Lu", 0.0843, 0.9528, 0.3141], ["Zr", 0.0801, 0.7763, 0.8176], ["O", 0.472, 0.7974, 0.273], ["O", 0.9131, 0.0097, 0.0654], ["O", 0.4405, 0.4775, 0.2645], ["N", 0.9, 0.7303, 0.7146], ["O", 0.5133, 0.1816, 0.7889], ["Lu", 0.4144, 0.3318, 0.8824], ["N", 0.122, 0.1182, 0.5167], ["Zr", 0.8445, 0.0651, 0.9096], ["Zr", 0.2415, 0.9479, 0.5759], ["Lu", 0.0632, 0.533, 0.4438], ["O", 0.9604, 0.7647, 0.9494], ["O", 0.8285, 0.538, 0.914], ["O", 0.3797, 0.26, 0.5253], ["O", 0.0733, 0.9081, 0.6796], ["Lu", 0.5024, 0.6339, 0.3768], ["Lu", 0.7277, 0.9155, 0.6556], ["O", 0.3666, 0.055, 0.9504], ["Zr", 0.0411, 0.2543, 0.4129], ["O", 0.5613, 0.4133, 0.7761], ["N", 0.3867, 0.9984, 0.4757], ["Lu", 0.2352, 0.433, 0.1909], ["O", 0.8043, 0.3965, 0.6422], ["O", 0.0099, 0.1013, 0.8154], ["O", 0.6802, 0.9645, 0.2603], ["O", 0.4307, 0.5968, 0.5549], ["Zr", 0.5334, 0.0262, 0.8892], ["Zr", 0.7932, 0.7198, 0.8742], ["O", 0.6647, 0.5003, 0.4582], ["O", 0.7262, 0.2009, 0.3178], ["N", 0.2893, 0.0833, 0.6961], ["O", 0.2491, 0.0138, 0.2535], ["O", 0.1028, 0.6403, 0.5989], ["Zr", 0.8866, 0.4483, 0.0546], ["O", 0.8832, 0.1851, 0.502], ["Zr", 0.4917, 0.7563, 0.6572], ["Lu", 0.4899, 0.1088, 0.6057], ["O", 0.1536, 0.1176, 0.044], ["O", 0.7583, 0.9111, 0.8523], ["O", 0.4851, 0.105, 0.2737], ["O", 0.8836, 0.2594, 0.0062], ["N", 0.8802, 0.9431, 0.532], ["O", 0.9103, 0.6139, 0.1726], ["O", 0.681, 0.1381, 0.9437], ["O", 0.3293, 0.4148, 0.7006], ["Lu", 0.779, 0.5814, 0.6165], ["Zr", 0.8016, 0.5581, 0.3074], ["O", 0.0541, 0.3845, 0.1072], ["Lu", 0.3245, 0.1505, 0.3557], ["Lu", 0.2683, 0.5961, 0.6754], ["Lu", 0.6948, 0.2796, 0.7584], ["N", 0.9071, 0.4087, 0.3771], ["Zr", 0.969, 0.0722, 0.6318], ["O", 0.9001, 0.8816, 0.296], ["O", 0.1786, 0.2714, 0.2855], ["O", 0.1726, 0.902, 0.9061], ["Zr", 0.76, 0.319, 0.4635], ["O", 0.3889, 0.7926, 0.0416], ["O", 0.7491, 0.7752, 0.054], ["Zr", 0.9813, 0.7867, 0.5512], ["O", 0.9738, 0.1232, 0.2839], ["O", 0.8858, 0.6471, 0.4582], ["O", 0.6445, 0.6378, 0.2457], ["O", 0.5294, 0.3031, 0.0599], ["O", 0.6643, 0.7064, 0.7233], ["O", 0.7393, 0.4343, 0.163], ["Lu", 0.2616, 0.9349, 0.0836], ["O", 0.2296, 0.266, 0.8355], ["O", 0.3509, 0.4734, 0.023], ["Zr", 0.8044, 0.0337, 0.375], ["O", 0.5681, 0.9591, 0.055], ["O", 0.3112, 0.7956, 0.6566], ["Zr", 0.9225, 0.8143, 0.1294], ["O", 0.1313, 0.8435, 0.4565], ["O", 0.0992, 0.8441, 0.1546], ["Zr", 0.019, 0.1956, 0.1162], ["O", 0.6179, 0.2623, 0.5774]]}, "structure_after_r2scan": {"lattice_angstrom": [[11.12, -0.089, -0.065], [-0.089, 10.852, -0.092], [-0.065, -0.092, 11.181]], "sites_fractional": [["O", 0.4267, 0.6476, 0.7913], ["Lu", 0.6232, 0.1411, 0.1554], ["Zr", 0.5747, 0.7883, 0.123], ["O", 0.5364, 0.9344, 0.719], ["Zr", 0.237, 0.2592, 0.643], ["O", 0.544, 0.6237, 0.0215], ["O", 0.1864, 0.5622, 0.3221], ["O", 0.5814, 0.7813, 0.4994], ["Lu", 0.4949, 0.4159, 0.6081], ["O", 0.1944, 0.6368, 0.854], ["Zr", 0.3599, 0.6409, 0.9495], ["Zr", 0.5289, 0.9393, 0.377], ["Zr", 0.2045, 0.0762, 0.8532], ["O", 0.7971, 0.1028, 0.7232], ["O", 0.6499, 0.0209, 0.4986], ["Zr", 0.5531, 0.4699, 0.1237], ["O", 0.1302, 0.3819, 0.5356], ["Lu", 0.0848, 0.9499, 0.3118], ["Zr", 0.0718, 0.7681, 0.8094], ["O", 0.4719, 0.7899, 0.2764], ["O", 0.9132, 0.9992, 0.0606], ["O", 0.4381, 0.4734, 0.2595], ["N", 0.8833, 0.7467, 0.7097], ["O", 0.522, 0.1791, 0.7908], ["Lu", 0.4133, 0.3232, 0.8855], ["N", 0.1233, 0.1219, 0.5173], ["Zr", 0.8507, 0.0728, 0.9131], ["Zr", 0.2414, 0.9452, 0.5714], ["Lu", 0.0615, 0.5408, 0.4495], ["O", 0.9539, 0.7542, 0.9417], ["O", 0.8205, 0.5306, 0.9116], ["O", 0.3822, 0.2626, 0.529], ["O", 0.0745, 0.912, 0.6777], ["Lu", 0.5054, 0.6255, 0.3785], ["Lu", 0.73, 0.9131, 0.6591], ["O", 0.3717, 0.0516, 0.9415], ["Zr", 0.0418, 0.2579, 0.4137], ["O", 0.5622, 0.4145, 0.7879], ["N", 0.3851, 0.998, 0.4725], ["Lu", 0.2384, 0.4432, 0.1961], ["O", 0.8053, 0.4057, 0.643], ["O", 0.0125, 0.1022, 0.8147], ["O", 0.6762, 0.953, 0.261], ["O", 0.4272, 0.592, 0.5533], ["Zr", 0.5464, 0.024, 0.8889], ["Zr", 0.7807, 0.7182, 0.8753], ["O", 0.6642, 0.4984, 0.4547], ["O", 0.7273, 0.1992, 0.3205], ["N", 0.2944, 0.0819, 0.6927], ["O", 0.2456, 0.0198, 0.2505], ["O", 0.0901, 0.6468, 0.6186], ["Zr", 0.8888, 0.4487, 0.0509], ["O", 0.8869, 0.1913, 0.5052], ["Zr", 0.4885, 0.7555, 0.6551], ["Lu", 0.4935, 0.108, 0.6084], ["O", 0.1588, 0.118, 0.0377], ["O", 0.7394, 0.915, 0.8588], ["O", 0.4876, 0.1056, 0.2772], ["O", 0.8972, 0.2535, 0.0094], ["N", 0.8781, 0.9484, 0.5304], ["O", 0.9103, 0.6101, 0.1696], ["O", 0.6876, 0.145, 0.9488], ["O", 0.3343, 0.4133, 0.71], ["Lu", 0.7734, 0.5893, 0.6099], ["Zr", 0.8034, 0.5565, 0.3014], ["O", 0.0623, 0.3947, 0.1037], ["Lu", 0.3292, 0.155, 0.3559], ["Lu", 0.2632, 0.5914, 0.6758], ["Lu", 0.7007, 0.2887, 0.7648], ["N", 0.9091, 0.4098, 0.3781], ["Zr", 0.969, 0.0781, 0.6337], ["O", 0.8997, 0.8808, 0.2904], ["O", 0.1764, 0.2744, 0.2799], ["O", 0.169, 0.8932, 0.9041], ["Zr", 0.7599, 0.32, 0.4666], ["O", 0.3874, 0.7913, 0.0476], ["O", 0.7462, 0.7714, 0.053], ["Zr", 0.9761, 0.793, 0.55], ["O", 0.9762, 0.1248, 0.2828], ["O", 0.8837, 0.6518, 0.454], ["O", 0.6431, 0.6298, 0.242], ["O", 0.5266, 0.2983, 0.0615], ["O", 0.6558, 0.6981, 0.7257], ["O", 0.741, 0.428, 0.1568], ["Lu", 0.2603, 0.9363, 0.081], ["O", 0.2261, 0.2622, 0.8315], ["O", 0.3523, 0.4708, 0.0228], ["Zr", 0.8035, 0.0305, 0.3732], ["O", 0.5663, 0.9633, 0.0582], ["O", 0.3087, 0.7921, 0.6491], ["Zr", 0.9222, 0.8165, 0.1205], ["O", 0.1265, 0.8368, 0.4532], ["O", 0.0997, 0.8417, 0.1507], ["Zr", 0.0374, 0.2038, 0.1217], ["O", 0.6219, 0.2646, 0.5835]]}, "run_times": ["r²SCAN and HSE06 on the channel's crystal in our DFT code (8 atoms): 8 s on 16 vCPUs (Intel Xeon).", "melt, quench and vibrations of the glass with PET-MAD, 6 runs (95 atoms): 1,114 to 2,303 s each on 4 vCPUs (AMD EPYC, Intel Xeon).", "r²SCAN relaxation of the glass in our DFT code, 6 runs (95 atoms): 210 to 683 s each on 16 vCPUs (Intel Xeon).", "levels of the glass in our DFT code, once with HSE06 and twice with dielectric-dependent PBE0, 6 runs (95 atoms): 514 to 1,696 s each on 16 vCPUs (Intel Xeon).", "melt and quench of the insulator on the channel with PET-MAD, 10 runs (274 atoms): 1,261 to 1,899 s each on 16 vCPUs (AMD EPYC).", "r²SCAN relaxation of the stack in our DFT code, 10 runs (370 atoms): 257 to 651 s each on 16 vCPUs (Intel Xeon)."]}